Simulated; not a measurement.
{"material": "amorphous SiO₂/largely crystalline HfO₂ with an oxide layer of 75% Tb and 25% Ca", "family": "dipole layers between amorphous silica and largely crystalline hafnia", "design": {"dopant": "Tb", "codopant": "Ca", "share": 25}, "added_cations_1e14_per_cm2": {"Ca": 1.81, "Tb": 5.44}, "method": "Learned potentials made this structure. NEP89 quenched the two films, and PET-MAD relaxed them, and then, with every mass set to 25 u, melted the middle of the stack at 5000 K, held it at 3200 K for 4.5 ps, cooled it to 1400 K in 9 ps and then to 100 K, and relaxed it. r²SCAN in our DFT code at 500 eV (PAW, Γ point, dipole correction) then relaxed it for up to 12 steps, towards 0.12 eV/Å. Atoms tagged 0 stayed where the potentials put them, and those tagged 2 moved as one body. The undoped stacks' and crystalline oxides' values were calculated beforehand in our DFT code, with the same PAW files. A threshold shift is the vacuum step of a blank, which is the same stack with a layer of HfO₂, less this stack's. The learned potential is poor for open 4f shells, so it melted Y in place of Tb, and only the DFT relaxation tells the two apart. There Tb is trivalent, with its 4f electrons held in the core, so their levels are left out of the gap.", "check_against_measurements": "This method missed its check: for six elements, differences between mean shifts were 0.32 V off, where 0.25 was allowed and predicting no change gives 0.44. That supports a large change's direction, and not its size. The other quantities are unchecked. No measured shift was compared for Ca. No measured shift was compared for Tb.", "limits": "There is no silicon channel, gate metal or fixed charge, and the layer was put at the interface by hand. The potentials have no explicit long-range electrostatics. PET-MAD's energies favour large dipoles more than r²SCAN's do, so it probably exaggerates differences between layers. The slab's free faces can set its gap. The melt's height is fixed by an assumed volume for each oxide, which the added thickness mostly repeats.", "note": "This is one small glass. Its step scatters from glass to glass by 0.6 to 1.2 V, depending on the layer, so only the mean of many is a prediction. A state's shares are as our DFT code divides it among the atoms, and another division would give other shares.", "caution": "Some of these results are doubtful; see the notes after them.", "zero_of_the_shifts": "The blank only adds HfO₂ to HfO₂, which should shift nothing, yet its vacuum step lies 0.26 ± 0.05 V from that of the stack with no layer, for an unknown cause. So the zero of these shifts is unsure by about that much, and those from the blank were mostly more negative than the measured ones.", "threshold_shift_of_all_cells_V": {"mean": -0.544, "standard_error": 0.074, "cells": 127, "mean_from_the_stack_with_no_layer": -0.282}, "r2SCAN": {"vacuum_step_hafnia_less_silica_eV": 0.526, "slab_gap_eV": 3.406, "highest_filled_state_shares": {"O": 0.95, "Si": 0.0, "Hf": 0.05, "Tb": 0.0, "Ca": 0.0}, "lowest_empty_state_shares": {"O": 0.67, "Si": 0.15, "Hf": 0.02, "Tb": 0.14, "Ca": 0.03}, "threshold_shift_V": -2.216, "largest_force_left_eV_per_angstrom": 0.091, "dopants": {"Ca": {"effective_coordination_number": 5.43, "oxygen_bond_angstrom": 2.396, "share_of_its_oxygens_on_Si": 0.46, "share_of_its_oxygens_on_Hf": 0.54}, "Tb": {"effective_coordination_number": 5.12, "oxygen_bond_angstrom": 2.265, "share_of_its_oxygens_on_Si": 0.45, "share_of_its_oxygens_on_Hf": 0.59}}, "Si_O_Si_bridges": 43, "oxygens_on_one_Si": 10, "O_O_bonds": 0}, "structure_from_the_learned_potentials": {"cell_angstrom": [10.5, 10.5, 29.0], "elements": "O O O O O O O O O Si O O Si Si O Si Si Si O O O O O O O Si O O O O O Si O O O O O O O O O O Si Si Si O Si O O O Si O O O Si Si O O Si Si Si O Si O Si Si O O Si O Si Si O Hf O O O O O O O Hf Hf O O O Hf Hf O Hf O O O Hf Hf O Hf O O O Hf O O O O O O Hf O O O O Hf O O Hf O Hf Hf O O O O Hf O Hf O O O O O Hf O Hf Hf O Hf Hf O Hf O Hf O O Tb O O O Tb O O O Tb O Tb Tb O Ca O O O Tb Ca", "tags": "1001000100101011101011011101100011011110001100100000001011101111101100002221211212211121211222111111121212112122211111221221121112222212212221221111111111111111111", "positions_angstrom": [[0.872, 8.021, 10.489], [7.977, 2.748, 6.799], [0.426, 9.484, 7.381], [3.074, 9.931, 12.0], [2.584, 2.646, 5.671], [4.185, 0.449, 6.132], [9.515, 9.741, 5.194], [1.767, 5.645, 9.929], [2.039, 4.202, 7.698], [7.746, 1.691, 7.994], [0.645, 2.327, 16.029], [6.371, 1.012, 7.538], [1.612, 1.359, 9.338], [0.568, 9.525, 5.755], [8.036, 0.666, 15.172], [5.296, 5.036, 9.633], [1.408, 6.675, 11.121], [9.56, 9.828, 8.169], [5.739, 6.368, 10.452], [1.297, 8.131, 5.257], [8.311, 6.403, 10.005], [5.019, 0.293, 10.306], [8.597, 4.931, 5.557], [6.737, 8.728, 9.92], [7.97, 2.419, 9.471], [9.832, 4.715, 12.543], [0.085, 3.268, 6.169], [4.984, 3.879, 10.706], [5.566, 5.788, 13.307], [8.351, 9.051, 7.413], [9.152, 0.88, 7.999], [5.559, 10.349, 6.79], [0.478, 1.275, 13.798], [10.054, 9.433, 12.252], [2.138, 6.81, 7.433], [0.387, 2.445, 9.441], [9.368, 9.337, 9.676], [7.806, 2.772, 13.357], [0.341, 6.012, 12.161], [9.245, 4.48, 8.141], [2.243, 1.184, 7.824], [7.773, 6.522, 7.508], [7.048, 7.283, 10.558], [3.678, 8.41, 11.848], [9.147, 3.828, 6.633], [1.614, 5.299, 5.374], [3.763, 0.768, 11.325], [8.038, 7.598, 5.172], [1.598, 0.23, 5.422], [6.657, 4.666, 8.768], [1.607, 3.85, 6.179], [4.051, 5.562, 8.691], [10.165, 6.702, 6.537], [6.602, 9.758, 5.651], [9.493, 2.554, 10.3], [1.216, 6.734, 6.098], [4.446, 1.679, 12.448], [4.856, 8.301, 12.947], [5.268, 9.315, 9.613], [2.69, 1.112, 6.254], [6.101, 7.314, 13.344], [2.699, 7.11, 12.047], [0.082, 9.426, 10.741], [4.119, 8.393, 10.281], [0.965, 2.709, 14.452], [8.066, 5.465, 8.689], [2.799, 1.716, 10.408], [1.058, 10.492, 9.99], [8.619, 6.443, 6.136], [5.19, 9.317, 8.022], [2.451, 5.576, 8.446], [8.099, 9.102, 5.802], [5.606, 3.943, 22.011], [4.136, 7.443, 23.398], [2.84, 2.196, 23.773], [6.874, 5.752, 20.009], [5.282, 9.193, 23.824], [1.82, 3.924, 18.032], [7.206, 0.389, 18.071], [8.135, 3.944, 21.821], [9.493, 3.983, 11.114], [6.722, 5.693, 22.302], [1.472, 2.196, 22.298], [1.673, 2.308, 20.11], [1.739, 5.522, 20.152], [1.826, 9.388, 20.082], [1.473, 9.195, 22.296], [0.49, 2.343, 18.116], [0.034, 2.193, 23.825], [2.937, 0.616, 19.733], [2.471, 3.302, 14.291], [2.841, 9.198, 23.771], [2.839, 5.699, 23.772], [4.136, 0.443, 23.401], [0.472, 5.547, 18.634], [4.243, 2.261, 19.648], [5.892, 5.954, 18.036], [5.299, 3.313, 14.309], [5.068, 1.962, 16.601], [5.878, 5.256, 16.227], [5.834, 1.864, 18.394], [2.886, 7.445, 21.814], [4.627, 7.46, 17.739], [5.281, 5.692, 23.824], [5.531, 9.73, 15.775], [8.09, 5.696, 23.778], [9.662, 8.841, 15.065], [8.75, 1.035, 13.299], [0.356, 3.945, 22.012], [9.562, 9.068, 19.629], [0.357, 7.445, 22.011], [0.034, 9.195, 23.824], [9.387, 7.444, 23.404], [0.503, 7.3, 17.828], [9.413, 5.774, 19.837], [8.273, 3.841, 19.586], [1.679, 0.678, 18.148], [0.73, 9.171, 18.417], [4.135, 3.942, 23.402], [8.136, 0.444, 21.819], [7.029, 0.292, 12.732], [8.092, 2.196, 23.779], [8.137, 7.443, 21.819], [3.045, 3.958, 19.722], [4.329, 4.768, 18.503], [6.723, 2.195, 22.304], [9.716, 4.034, 18.036], [7.058, 9.16, 20.233], [7.496, 7.418, 17.857], [2.886, 0.445, 21.815], [5.608, 0.445, 22.012], [9.388, 0.443, 23.402], [0.357, 0.444, 22.008], [1.471, 5.696, 22.298], [4.163, 9.192, 17.073], [5.282, 2.194, 23.828], [6.724, 9.194, 22.301], [8.322, 0.279, 19.711], [5.61, 7.444, 22.01], [9.386, 3.944, 23.405], [8.091, 9.197, 23.776], [8.188, 7.481, 19.731], [2.883, 3.945, 21.817], [0.033, 5.695, 23.826], [5.888, 1.108, 14.603], [9.299, 1.378, 11.329], [0.043, 3.809, 13.659], [8.678, 5.528, 13.301], [4.064, 3.914, 12.794], [9.487, 1.979, 19.446], [2.207, 9.222, 16.575], [9.885, 10.303, 17.366], [0.593, 10.371, 15.564], [4.443, 10.416, 18.605], [7.018, 4.586, 14.552], [9.139, 7.746, 13.387], [7.252, 7.58, 12.126], [3.993, 3.852, 16.26], [6.887, 3.674, 18.209], [7.055, 2.074, 20.202], [7.111, 7.652, 14.557], [7.819, 9.311, 16.362], [6.559, 1.994, 11.34]]}, "structure_after_r2SCAN": {"cell_angstrom": [10.5, 10.5, 29.0], "elements": "O O O O O O O O O Si O O Si Si O Si Si Si O O O O O O O Si O O O O O Si O O O O O O O O O O Si Si Si O Si O O O Si O O O Si Si O O Si Si Si O Si O Si Si O O Si O Si Si O Hf O O O O O O O Hf Hf O O O Hf Hf O Hf O O O Hf Hf O Hf O O O Hf O O O O O O Hf O O O O Hf O O Hf O Hf Hf O O O O Hf O Hf O O O O O Hf O Hf Hf O Hf Hf O Hf O Hf O O Tb O O O Tb O O O Tb O Tb Tb O Ca O O O Tb Ca", "tags": "1001000100101011101011011101100011011110001100100000001011101111101100002221211212211121211222111111121212112122211111221221121112222212212221221111111111111111111", "positions_angstrom": [[0.806, 7.992, 10.661], [7.977, 2.748, 6.799], [0.426, 9.484, 7.381], [3.182, 9.872, 12.02], [2.584, 2.646, 5.671], [4.185, 0.449, 6.132], [9.515, 9.741, 5.194], [1.753, 5.677, 9.906], [2.039, 4.202, 7.698], [7.746, 1.691, 7.994], [0.841, 2.148, 16.048], [6.371, 1.012, 7.538], [1.645, 1.306, 9.352], [0.568, 9.525, 5.755], [8.173, 0.512, 15.122], [5.296, 5.03, 9.641], [1.454, 6.639, 11.168], [9.56, 9.828, 8.169], [5.777, 6.35, 10.464], [1.297, 8.131, 5.257], [8.352, 6.38, 9.999], [5.077, 0.258, 10.297], [8.597, 4.931, 5.557], [6.781, 8.694, 9.917], [8.007, 2.416, 9.476], [9.966, 4.576, 12.584], [0.085, 3.268, 6.169], [4.984, 3.879, 10.711], [5.707, 5.691, 13.349], [8.351, 9.051, 7.413], [9.152, 0.88, 7.999], [5.559, 10.349, 6.79], [0.627, 1.154, 13.789], [9.991, 9.475, 12.281], [2.138, 6.81, 7.433], [0.433, 2.399, 9.409], [9.39, 9.313, 9.668], [8.066, 2.676, 13.267], [0.49, 5.875, 12.224], [9.245, 4.48, 8.141], [2.243, 1.184, 7.824], [7.773, 6.522, 7.508], [7.094, 7.255, 10.567], [3.782, 8.351, 11.857], [9.147, 3.828, 6.633], [1.614, 5.299, 5.374], [3.832, 0.723, 11.321], [8.038, 7.598, 5.172], [1.598, 0.23, 5.422], [6.657, 4.666, 8.768], [1.607, 3.85, 6.179], [4.051, 5.562, 8.691], [10.165, 6.702, 6.537], [6.602, 9.758, 5.651], [9.551, 2.496, 10.288], [1.216, 6.734, 6.098], [4.517, 1.637, 12.426], [4.968, 8.193, 12.947], [5.316, 9.286, 9.612], [2.69, 1.112, 6.254], [6.231, 7.22, 13.367], [2.783, 7.069, 12.035], [0.06, 9.441, 10.778], [4.18, 8.35, 10.276], [1.116, 2.565, 14.476], [8.066, 5.465, 8.689], [2.84, 1.645, 10.409], [1.099, 10.425, 9.99], [8.619, 6.443, 6.136], [5.19, 9.317, 8.022], [2.451, 5.576, 8.446], [8.099, 9.102, 5.802], [5.976, 3.735, 22.017], [4.507, 7.236, 23.404], [3.211, 1.989, 23.779], [7.229, 5.543, 20.014], [5.653, 8.985, 23.83], [2.164, 3.72, 18.022], [7.499, 0.218, 18.072], [8.506, 3.737, 21.827], [9.624, 3.901, 11.129], [7.093, 5.485, 22.308], [1.842, 1.988, 22.304], [2.006, 2.102, 20.099], [2.082, 5.314, 20.156], [2.166, 9.177, 20.055], [1.844, 8.987, 22.302], [0.809, 2.142, 18.167], [0.405, 1.985, 23.831], [3.261, 0.408, 19.734], [2.623, 3.152, 14.324], [3.212, 8.99, 23.777], [3.21, 5.492, 23.778], [4.507, 0.235, 23.407], [0.813, 5.355, 18.656], [4.568, 2.054, 19.648], [6.225, 5.755, 18.062], [5.491, 3.151, 14.269], [5.343, 1.848, 16.624], [6.123, 5.062, 16.253], [6.158, 1.712, 18.403], [3.257, 7.237, 21.82], [4.933, 7.246, 17.761], [5.652, 5.485, 23.83], [5.73, 9.538, 15.805], [8.461, 5.488, 23.784], [9.868, 8.705, 15.079], [8.89, 0.863, 13.263], [0.726, 3.738, 22.018], [9.89, 8.872, 19.64], [0.728, 7.238, 22.017], [0.405, 8.987, 23.83], [9.758, 7.237, 23.41], [0.83, 7.096, 17.833], [9.767, 5.586, 19.859], [8.609, 3.661, 19.607], [1.991, 0.471, 18.125], [1.03, 8.97, 18.428], [4.506, 3.735, 23.408], [8.507, 0.237, 21.825], [7.117, 0.227, 12.696], [8.463, 1.989, 23.785], [8.508, 7.236, 21.826], [3.374, 3.751, 19.74], [4.664, 4.582, 18.549], [7.094, 1.987, 22.31], [10.054, 3.833, 18.088], [7.4, 8.958, 20.225], [7.823, 7.225, 17.864], [3.256, 0.238, 21.821], [5.979, 0.237, 22.018], [9.759, 0.236, 23.408], [0.728, 0.237, 22.014], [1.842, 5.489, 22.304], [4.399, 8.957, 17.108], [5.653, 1.986, 23.834], [7.095, 8.987, 22.307], [8.635, 0.083, 19.717], [5.981, 7.236, 22.017], [9.757, 3.736, 23.411], [8.462, 8.99, 23.783], [8.535, 7.284, 19.744], [3.254, 3.737, 21.823], [0.404, 5.487, 23.832], [6.032, 0.908, 14.643], [9.4, 1.268, 11.253], [0.209, 3.711, 13.713], [8.805, 5.419, 13.291], [4.168, 3.854, 12.855], [9.824, 1.775, 19.483], [2.453, 9.003, 16.566], [10.151, 10.135, 17.398], [0.841, 10.22, 15.596], [4.739, 10.209, 18.586], [7.205, 4.414, 14.54], [9.279, 7.633, 13.405], [7.348, 7.509, 12.129], [4.216, 3.714, 16.339], [7.224, 3.501, 18.218], [7.388, 1.875, 20.195], [7.269, 7.568, 14.552], [8.034, 9.147, 16.418], [6.66, 1.976, 11.424]]}, "notes_on_the_results": {"known_limit": "Where our DFT code holds a lanthanide's 4f shell in the core, it uses pslibrary's PAW files with an added f projector. That projector was set by agreement with VASP, so a repeat in VASP isn't wholly independent. "}, "run_times": ["melt and quench of 2 cells with the learned potential PET-MAD, 64 runs (163 atoms): 2,043 to 5,479 s each on 4 vCPUs (AMD EPYC, Intel Xeon).", "r²SCAN relaxation in our DFT code, 127 runs (163 atoms): 131 to 1,026 s each on 16 vCPUs (AMD EPYC, Intel Xeon).", "HSE06 single point in our DFT code, 4 runs (163 atoms): 568 to 912 s each on 16 vCPUs (AMD EPYC, Intel Xeon)."]}